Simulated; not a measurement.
{"formula": "Mg2TiRh2", "space_group": "Cmmm", "property": "relaxed structure and formation energy", "method": {"name": "r²SCAN", "program": "dft", "known_error": "On alloys and other crystals with few anions or none in our tests, it missed measured formation enthalpies by 0.05 eV per atom and volumes by 1.5% on average. Its competing phases and elements may have used any of our builds. Put on one zero, their energies agreed within 0.13 meV per atom in nine of ten, but about one magnetic run in fifty ended in another state."}, "notes": ["A learned potential took the relaxation's first steps, and DFT finished it. No distortion of lower symmetry was looked for, except any that an order of spins or orbitals brings, so the crystal may be unstable against one.", "The hull is built from a list of measured and predicted phases of these elements, in the same method. Most of those were relaxed by a learned potential and then loosely by DFT, which in a few left the potential's cell as it was.", "In our tests the cohesive energies of 22 transition metals missed by 0.4 eV per atom on average, and a compound carries its elements' errors in proportion.", "The states at the Fermi level are averaged over about 0.1 eV.", "The formation energy is relative to hcp Mg, ω-Ti (lower in r²SCAN than its usual form) and fcc Rh.", "Our list of phases has no other structure of this formula, so none was compared."], "caution": "Some of these results are doubtful; see the notes after them.", "values": {"formation_energy_eV_per_atom": -0.623, "energy_above_hull_meV_per_atom": 51, "cohesive_energy_eV_per_atom": 4.42, "band_gap_eV": 0.0, "states_at_fermi_level_per_eV_per_atom": 0.32, "unenhanced_sommerfeld_coefficient_mJ_per_K2_per_mol_of_atoms": 0.76, "density_g_per_cm3": 5.85, "volume_Å3_per_atom": 17.15, "magnetic_order": "none", "dimensions_of_bonding": 3, "is_polar": false, "nearest_neighbours_Å": {"Ti–Rh": 2.62, "Mg–Rh": 2.73}, "neighbours": {"Mg": "4 Rh at 2.73 Å, 6 Mg (2 at 3.03, 2 at 3.05 and 2 at 3.29 Å) and 1 Ti at 3.17 Å", "Ti": "8 Rh at 2.62 Å and 4 Ti (2 at 3.03 and 2 at 3.05 Å)", "Rh": "4 Ti at 2.62 Å, 4 Mg at 2.73 Å and 5 Rh (1 at 2.98, 2 at 3.03 and 2 at 3.05 Å)"}, "lowest_mixture_of_other_formulas": [{"formula": "MgTiRh2", "space_group": "P4/mmm", "share_of_atoms": 0.705, "formation_energy_eV_per_atom": -0.838, "structure_is_from": "OQMD"}, {"formula": "Mg44Rh7", "space_group": "F-43m", "share_of_atoms": 0.259, "formation_energy_eV_per_atom": -0.228, "structure_is_from": "the Materials Project"}, {"formula": "Ti2Rh", "space_group": "I4/mmm", "share_of_atoms": 0.036, "formation_energy_eV_per_atom": -0.667, "structure_is_from": "the Materials Project"}], "energy_above_that_mixture_meV_per_atom": 51}, "structure": {"cell": {"a": 3.054, "b": 18.507, "c": 3.035}, "sites": [["Mg", "4i", 0, 0.1714, 0], ["Ti", "2a", 0, 0, 0], ["Rh", "4j", 0, 0.4195, 0.5]], "relaxed_in": "r²SCAN", "before_relaxation": {"source": "a calculated one from the Alexandria database", "space_group": "Cmmm", "cell": {"a": 3.06, "b": 18.649, "c": 3.049}, "sites": [["Mg", "4i", 0, 0.1729, 0], ["Ti", "2a", 0, 0, 0], ["Rh", "4j", 0, 0.4189, 0.5]]}}, "notes_on_the_results": {"notes": ["In a separate calculation of its elastic constants at 0 K, a strain lowered the structure's energy, so it came out mechanically unstable. These values are for it undistorted.", "No lower state came from starting with parallel or opposed spins."]}, "run_times": {"relaxation_and_ground_state": ["The learned potential PET-MAD, first guess at the structure, which DFT may not use (5 atoms): 16 s on 4 vCPUs (AMD EPYC).", "r²SCAN single point, 9 runs: from 6 s (5 atoms, 384 k-points, light settings) to 17 s (10 atoms, 192 k-points, spin-polarised, light settings) on 4 vCPUs (AMD EPYC), summing to 1.7 min.", "r²SCAN single point, 2 runs (10 atoms, spin-polarised, light settings): 9 s (196 k-points) and 10 s (240 k-points) on 16 vCPUs (AMD EPYC).", "r²SCAN relaxation, 2 runs (5 atoms, 432 k-points): 15 s (3 steps) and 18 s (6 steps) on 4 vCPUs (AMD EPYC).", "r²SCAN relaxation (5 atoms, 1,040 k-points, 6 steps): 12 s on 16 vCPUs (AMD EPYC).", "r²SCAN single point with band energies (5 atoms, 640 k-points, bands at 414 k-points): 13 s on 4 vCPUs (AMD EPYC).", "Together these used 19 vCPU-minutes."]}}